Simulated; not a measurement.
{"formula": "K2BaCdBr6", "space_group": "R3", "property": "effective masses", "method": {"name": "r²SCAN+rVV10 without spin–orbit coupling or phonons, as the bare bands' conductivity masses, averaged over each edge's carriers at 300 K", "program": "The DFT code and BoltzTraP2 26.3.1", "known_error": "We have no test on bands as narrow as its holes', whose masses depend strongly on the functional, and whose real carriers often hop as small polarons, while in our tests the electrons' masses of 12 semiconductors were 8% off HSE06's."}, "notes": ["A carrier's mass is the harmonic mean over directions.", "The distance to the next band is the least at one k-point, among the states within 0.1 eV of the edge.", "Coordinates of k are in the reciprocal axes of the conventional cell.", "The remaining notes are on the crystal's structure and ground state.", "The gap of a halide in r²SCAN+rVV10 is typically 25 to 35% too narrow, by our tests."], "caution": "Some of these results are doubtful; see the notes after them.", "structure": {"cell": {"a": 7.956, "c": 19.975}, "sites": [["K", "3a", 0, 0, 0], ["K", "3a", 0, 0, 0.4959], ["Ba", "3a", 0, 0, 0.2137], ["Cd", "3a", 0, 0, 0.7096], ["Br", "9b", 0.0134, 0.3989, 0.448], ["Br", "9b", 0.0725, 0.6966, 0.2892]], "relaxed_in": "r²SCAN+rVV10", "starting_structure": "a calculated one from the Alexandria database"}, "values": {"electron_mass_mₑ": 0.51, "electron_masses_by_direction_mₑ": {"in the ab plane": 0.52, "along c": 0.49}, "electron_density_of_states_mass_mₑ": 0.49, "effective_density_of_conduction_states_at_300_K_per_cm3": 8.6e+18, "conduction_bottom_at": "Γ", "distance_to_the_next_conduction_band_eV": 1.52, "hole_mass_mₑ": 8.1, "hole_masses_by_direction_mₑ": {"in the ab plane": 10, "along c": 5.6}, "hole_density_of_states_mass_mₑ": 15, "effective_density_of_valence_states_at_300_K_per_cm3": 1.5e+21, "valence_top_at": "near k = (0.38, 0.1, 0.39)", "distance_to_the_next_valence_band_eV": 0.0}, "ground_state": {"method": "r²SCAN+rVV10", "program": "dft", "energy_above_hull_meV_per_atom": 82, "magnetic_order": "none"}, "notes_on_the_results": {"notes": ["HSE06 puts the valence top at zone-boundary point k = (0.5, 0, 0.5), so the holes' masses may differ from these."]}, "run_times": {"this_property": ["r²SCAN+rVV10 single point with band energies, 2 runs (10 atoms, 3×3×3 k-mesh): 13 s (bands at 1 k-point) and 29 s (bands at 30 k-points) on 4 vCPUs (Intel Xeon).", "r²SCAN+rVV10 single point with band energies, 4 runs (10 atoms, 3×3×3 k-mesh): from 15 s (bands at 90 k-points) to 40 s (bands at 225 k-points) on 16 vCPUs (Intel Xeon), summing to 1.8 min.", "BoltzTraP2, band interpolation and Boltzmann transport (10 atoms, 10 bands, 305 irreducible k-points): 6 s on 4 vCPUs (AMD EPYC).", "Together these used 32 vCPU-minutes."]}}